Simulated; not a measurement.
{"formula": "NaCu6Se4", "space_group": "R-3m", "property": "optical response and colour of a metal", "method": {"name": "r²SCAN", "program": "dft", "known_error": "In our tests on 21 metals, its reflectance near 633 nm missed the measured one by 4 percentage points in the median, but by 19 to 28 in copper, TiN and AuAl₂, and in an earlier test by 38 in VN."}, "notes": ["The spectrum is that of independent particles, without local fields or spin–orbit coupling. The free electrons' damping isn't calculated, but taken as 0.1 eV. The transitions between bands are smeared by 0.1 eV, and their lifetimes, which would smooth peaks and dips, are left out.", "A reflectance is a flat surface's at normal incidence, and the colour is that of its mirror reflection in daylight. They and ε are means over polarisations. The film is free-standing and has that mean ε, and the sunlight is AM1.5G. The sphere is far smaller than the wavelength, and a value for a range is a mean over photon energy. The dip is the lowest clear local minimum from 390 to 750 nm, and its place is only rough.", "r²SCAN puts the filled d bands of Cu too high, so any transitions from them begin too low, in a true metal by some tenths of an eV.", "The lowest plasmon is taken as the first energy at which ε₁ rises through zero with an ε₂ under 2, or under 5 if that zero is sharp. The strongest peak of energy loss can lie far higher."], "structure": {"cell": {"a": 4.032, "c": 41.386}, "sites": [["Na", "3a", 0, 0, 0], ["Cu", "6c", 0, 0, 0.1481], ["Cu", "6c", 0, 0, 0.2736], ["Cu", "6c", 0, 0, 0.4365], ["Se", "6c", 0, 0, 0.2073], ["Se", "6c", 0, 0, 0.3791]], "relaxed_in": "r²SCAN", "starting_structure": "a calculated one from the Materials Cloud three-dimensional crystals database, as copied in the data set Massive Atomic Diversity"}, "values": {"unscreened_plasma_energy_of_free_electrons_eV": 2.05, "least_unscreened_plasma_energy_over_polarisations_eV": 0.61, "polarisation_of_plasmon_and_onset": "across c", "lowest_plasmon_eV": 1.11, "interband_onset_eV": null, "width_of_clear_window_above_plasmon_eV": 0.0, "reflectance_percent": {"450 nm": 22, "550 nm": 32, "633 nm": 29, "650 nm": 27}, "permittivity_at_633_nm": {"ε1": 11, "ε2": 2.7}, "dip_in_reflectance": {"wavelength_nm": 460, "reflectance_percent": 22}, "interband_ε2": {"0.5 eV": 16, "0.75 eV": 6.2, "1 eV": 2.7, "1.25 eV": 3.5, "1.5 eV": 3.5, "2 eV": 3.9, "3 eV": 3.7, "5 eV": 6.7}, "colour_CIELAB": {"L*": 62, "a*": -3, "b*": 13, "C*": 13}, "sunlight_absorbed_by_an_opaque_piece_percent": 70, "daylight_through_a_10_nm_film_percent": 50, "width_of_hyperbolic_range_eV": 0.11, "absorption_of_a_small_sphere_in_water_um2_per_um3": {"400 to 700 nm": 9.3, "700 to 1350 nm": 9.3}, "mean_interband_ε2_from_800_to_2500_nm": 5.3}, "ground_state": {"method": "r²SCAN", "program": "dft", "energy_above_hull_meV_per_atom": 43, "magnetic_order": "none"}, "notes_on_the_results": {"notes": ["The DFT code found the electrons' ground state again for the spectrum, with its own PAW datasets, at the structure that an earlier build had relaxed. The spectrum's ε₁ includes, at each photon energy, the part from the empty bands above those that are summed, and from the atoms' cores where their datasets allow that.", "The free electrons' plasma energy is 2.05 eV (2.5 across c and 0.6 along c). The plasmon is given for light polarised across c, where the crystal conducts best. With the transitions between bands, the lowest plasmon lies at 1.11 eV, where that polarisation's ε₁ rises through zero and ε₂, with the free electrons' part, is 2.2. With such a loss a zero counts only if its width is under a fifth of its energy, and this one's width is 0.22 eV, which depends on the assumed damping. By axis, the lowest plasmons are: 1.11 eV across c and none under 8 eV (a zero at 0.54 eV is too damped) along c.", "Up to 8 eV, the mean ε₂ of the transitions between bands has 5 peaks, of which the lowest in energy and the most prominent are 4.5 at 1.4 eV, 8.1 at 2.2 eV, 11 at 4.3 eV and 10 at 7.6 eV. For light polarised across c, the ε₂ of the transitions between bands is already over 1 at 0.3 eV, the lowest energy that is looked at, so no onset is given. It is over 1 at the plasmon, so no clear window, in which it would stay under 1, opens there.", "Between 0.5 and 5 eV, a small sphere of it in water absorbs with its most prominent peak at 0.99 eV, where its cross-section for each volume is 27 μm² per μm³ and ε is −3.1 + 2.6i for the polarisation that absorbs most. By 5 eV that cross-section has risen further, to 43. The sphere's plasmon needs ε₁ near −3.5 and a small ε₂.", "From 0.89 eV to 1.00 eV the crystal is hyperbolic: ε₁ is negative for one polarisation and positive for another, and in both larger in size than ε₂. The loss matters least at 0.96 eV, where ε is −4.0 + 2.9i across c and 6.3 + 4.7i along c. Its lower end is set by the positive ε₁, and just beyond it ε is 6.0 + 6.1i along c. Its upper end is set by the negative ε₁, and just beyond it ε is −2.5 + 2.5i across c."]}, "run_times": {"this_property": ["r²SCAN single point with independent-particle optics (11 atoms, 392 k-points, 58 empty bands, k·p interpolation between the k-points): 46 s on 16 vCPUs (Intel Xeon)."]}}